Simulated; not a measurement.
{"property": "formation energy and charge levels of a defect in a 2D semiconductor or insulator", "host": "monolayer InSe (GaSe type)", "formula": "InSe", "defect": "Te on a site of Se", "symbol": "Te_Se", "series": ["Atoms on a site of Se, in monolayer InSe, with what is put in changing", "Monolayers with Te on the site of an anion, with the host changing"], "method": "Plane-wave PAW DFT in our DFT code, on a free-standing monolayer that repeats only in its plane, with no symmetry and no vibrations. r²SCAN+rVV10 made 61 rough relaxations in a cell of 36 sites at one k-point, from different sites, remade bonds, random moves and net spins, and from the lowest neutral shapes among 120 relaxations in the learned potential PET-MAD and in another. r²SCAN+rVV10 relaxed the lowest few at each charge in the main cell of 144 sites at Γ, and HSE06, which has no dispersion here, relaxed the lowest few of those, and each charge's shape at the next. r²SCAN+rVV10 also tried HSE06's lowest. rev-vdW-DF2 relaxed only r²SCAN+rVV10's lowest, or failing that HSE06's. Each of these three functionals has its own lattice, which is held. Forces were brought under 0.025 eV/Å. The charges from −2 to +2 were tried. The screened hybrid is a single point on HSE06's structure. It is r²SCAN with a share of exact exchange that follows the sheet's calculated screening, from 14% at short range to 100% at long range. Spin–orbit coupling is only in the values that name it, which are single points with any moment along the normal. Each listed charge's lowest state in the main cell was tested by our DFT code's search for lower electronic states. A charged cell is corrected to a lone defect by our own form of the dielectric-slab correction (after Komsa and others, Phys. Rev. X 4, 031044), with r²SCAN+rVV10's static polarisabilities and the far atoms' potentials. The large cell has 256 sites.", "lab_check_and_known_error": "This kind missed its lab check for levels, sites and ionisation energies, and passed it for the type of doping. The levels were measured by tunnelling in Mo and W dichalcogenides on substrates, while these sheets are free, and are themselves uncertain by 0.1 to 0.35 eV. With spin–orbit shifts added, HSE06's one-electron levels missed 21 measured depths by 0.30 eV on average (14% of the gap, against a mark of 10%), mostly by being shallower, and ordered 87% of clearly different pairs rightly. Its charge transition levels missed 12 by 0.29 eV (15%), the screened hybrid's by 0.27 (14%), and both ordered only 55% rightly. HSE06 had the measured type of doping in 24 of 26 cases, and the site, shape or spin in 10 of 14, some of them measured on thicker crystals, and two hosts' ionisation energies missed by 3% on average. Before doubtful measurements were set aside those were 25 of 29, 10 of 15 and, for three hosts, 6%. No formation energy was checked against a measurement. In r²SCAN+rVV10, and mostly in Mo and W dichalcogenides, a cell about twice as large moved formation energies and levels by 0.02 eV on average (under 1% of the mean energy or gap), though a shallow carrier's can move by 0.2. In that functional VASP repeated 49 formation energies to 0.02 eV on average (0.7% of their mean size), and 99 levels to under 0.01 eV (0.3% of the gap). In 59 cases from across this kind, a search with three times the starts found an HSE06 state that was over 0.1 eV lower (4% of a typical gap) at 10 of 195 charges, by up to 0.85 eV, though at none in a Mo or W dichalcogenide.", "definitions": "A defect counts as named while its guests stay near their sites and no other atom leaves its own by most of a bond. Other defects of the same atoms, such as swaps, weren't searched in full. Charge transition levels are thermodynamic, between the lowest shapes and spins found at each charge, and include the weakly screened energy of charging a sheet in vacuum. Of the band gaps, only the screened hybrid's and G₀W₀'s have that energy too, so a level just beyond another method's edge (a negative depth) can be inside a free sheet's gap. The screened hybrid's depths can be a few tenths of an eV too large, as its gap is mostly wider than G₀W₀'s and lacks spin–orbit coupling. A substrate or a dielectric would narrow the gap, and make donors and acceptors shallower. A carrier spreads over the cell if its mean weight on the outer half of the atoms is over 60% of that on all. A charge that is only such a carrier isn't counted, and a method that doesn't hold a charge has no value for its levels. A defect that is positive at mid-gap acts as a donor, and one that is negative as an acceptor, while a neutral one may still be a deep trap. There two charges are given where a level lies within 0.1 eV, and a neutral defect's spread carrier counts as given up. The screening length is 2π times the in-plane polarisability. One-electron levels are Kohn–Sham eigenvalues above that method's valence band, aligned by the far atoms with no charge correction. They're among the ten bands on either side of the last filled one, less those that spread over the cell. Without spin or spin–orbit coupling each holds two electrons. HSE06's solid reservoirs have r²SCAN+rVV10's cells, which are scaled to its own minimum unless they hold layers, chains or molecules. In a limit that is rich in one of the host's elements, the monolayer sets the other's, and no further compound is considered. A method in which the monolayer is unstable against its elements has no such limits. Heights count from the bent sheet, and nearest atoms are in Å from the defect's middle, with z along the normal. Moments are Hirshfeld's. A small v is a vacancy.", "notes": ["In r²SCAN+rVV10 the level to the charge +2 lies well inside the valence band, and isn't listed.", "At the charge -1, r²SCAN+rVV10 didn't hold a further electron at the defect.", "At the charge -2, r²SCAN+rVV10 didn't hold a further electron at the defect.", "In the screened hybrid the charge +1 isn't listed as stable, since it's the lowest only at Fermi levels where the perfect sheet itself traps carriers, or within 0.05 eV of those."], "host_values": {"lattice_constants_Å": {"HSE06": [4.039], "r²SCAN+rVV10": [4.007], "rev-vdW-DF2": [4.049]}, "bonds_in_HSE06_Å": {"In–Se": [2.65], "In–In": [2.8]}, "band_gap_eV": {"HSE06": 2.27, "screened hybrid": 3.18, "r²SCAN+rVV10": 2.07, "rev-vdW-DF2": 1.46, "r²SCAN+rVV10 with spin–orbit coupling": 2.05, "G₀W₀ from r²SCAN, on HSE06's structure": 3.02}, "valence_band_from_the_vacuum_eV": {"HSE06": -6.43, "screened hybrid": -6.95, "r²SCAN+rVV10": -6.27, "rev-vdW-DF2": -6.16, "r²SCAN+rVV10 with spin–orbit coupling": -6.24}, "static_screening_length_in_r²SCAN+rVV10_Å": 40.1, "carriers_trapped_by_the_perfect_sheet": {"about": "In the same cells and methods, the sheet with no defect was searched for a pair of holes or of electrons that traps itself, from joined atoms and broken bonds, and in HSE06 for a single carrier, from a few distortions. A positive depth means that they are lower trapped than in the band, and a negative one that the state is metastable. No barrier to trapping was calculated, and none of this was checked against a measurement.", "states": [{"carriers": "a hole", "structure_in_HSE06": "No bond is made or broken. The largest moment is 0.09 μB, on Se.", "transition": "(+1/0)", "above_the_valence_band_eV": {"HSE06": -0.24, "screened hybrid": 0.2}}, {"carriers": "two holes", "structure_in_HSE06": "One In lies 1.09 Å outwards from a site of In, with 3 Se at 2.52 Å. One In lies 1.09 Å outwards from a site of In, with 3 Se at 2.52 Å. Those two sites are 2.80 Å apart, one above the other.", "transition": "(+2/0)", "above_the_valence_band_eV": {"HSE06": -0.41, "screened hybrid": -0.05, "r²SCAN+rVV10": -0.74}}]}, "formation_energy_eV_per_formula_unit": {"HSE06": -1.29, "r²SCAN+rVV10": -1.2, "rev-vdW-DF2": -0.89}}, "formation_energy_when_neutral_eV": {"from solid Te (P3_121) and solid Se (P3_121)": {"HSE06": 0.43, "r²SCAN+rVV10": 0.5, "rev-vdW-DF2": 0.43, "r²SCAN+rVV10 in the large cell": 0.49}, "on the two limits": "They are lower bounds, since a guest's own compounds with the host's elements may form first, which can raise them by several eV.", "In-rich, with Te from solid Te (P3_121)": {"HSE06": -0.86, "r²SCAN+rVV10": -0.7, "rev-vdW-DF2": -0.46}, "Se-rich, with Te from solid Te (P3_121)": {"HSE06": 0.43, "r²SCAN+rVV10": 0.5, "rev-vdW-DF2": 0.43}}, "charge_with_the_Fermi_level_at_mid_gap": {"HSE06": "0", "screened hybrid": "0", "r²SCAN+rVV10": "0", "rev-vdW-DF2": "0"}, "charges_stable_within_the_gap": {"HSE06": [0], "screened hybrid": [0]}, "charge_transition_levels": [{"transition": "(+1/0)", "from_the_vacuum_eV": {"HSE06": -6.68, "screened hybrid": -6.75}, "above_the_valence_band_eV": {"HSE06": -0.24, "screened hybrid": 0.2}, "below_the_conduction_band_eV": {"HSE06": 2.51, "screened hybrid": 2.98}, "notes_on_the_results": {"caution": ["In HSE06 and the screened hybrid the perfect sheet's own level for trapped holes is deeper than this one or within 0.2 eV of it, so in this step the defect holds them little better, if at all."]}}], "agreement_of_the_methods": "HSE06, r²SCAN+rVV10 and rev-vdW-DF2 agree on the sign of the formation energy from the elements, and span 0.07 eV, or 14% of the largest. HSE06, screened hybrid, r²SCAN+rVV10 and rev-vdW-DF2 agree on its charge at mid-gap. From the vacuum, the 2 functionals' (+1/0) levels span 0.07 eV, or 3% of HSE06's gap.", "states": [{"charge": 1, "method": "HSE06", "net_spin_μB": 1, "structure": "One Te lies 0.28 Å outwards from a site of Se, with 3 In at 2.80 and 2.83 (×2) Å.", "largest_moments_μB": ["Se 0.10", "Se 0.10", "In 0.10", "In 0.10", "Se 0.09", "Se 0.09", "Se 0.09"], "Bader_charges_e": ["Te -0.54"], "one_electron_levels_in_the_gap_eV": {"HSE06": ["0.27: down, empty, 63% on Se, 36% on In"]}, "charge_correction_eV": 0.69, "nearest_atoms": ["Te 0.00 0.00 2.97", "In -0.06 -2.36 1.46", "In 2.08 1.19 1.46", "In -2.08 1.19 1.46", "Se 2.05 -3.53 2.57", "Se -2.04 3.53 2.69", "Se 2.05 3.53 2.68", "Se -2.07 -3.56 2.69", "Se 4.10 0.00 2.70", "Se -4.09 -0.02 2.69"]}, {"charge": 0, "method": "HSE06", "net_spin_μB": 0, "structure": "One Te lies 0.26 Å outwards from a site of Se, with 3 In at 2.82 Å.", "Bader_charges_e": ["Te -0.56"], "one_electron_levels_in_the_gap_eV": {"HSE06": [], "r²SCAN+rVV10 with spin–orbit coupling": []}, "nearest_atoms": ["Te 0.00 0.00 2.95", "In 0.00 -2.40 1.46", "In 2.08 1.20 1.46", "In -2.08 1.20 1.46", "Se 2.05 -3.55 2.68", "Se -2.05 -3.54 2.68", "Se -2.05 3.54 2.68", "Se 4.09 0.00 2.68", "Se -4.09 0.00 2.68", "Se 2.05 3.54 2.68"]}], "run_times": ["r²SCAN+rVV10 single point in our DFT code (36 atoms): 12 s on 4 vCPUs (AMD EPYC).", "r²SCAN+rVV10 rough relaxations of the search, up to eight in turn, in our DFT code, 16 runs (36 atoms): 25 to 1,915 s each on 4 vCPUs (AMD EPYC, Intel Xeon).", "relaxations with a learned potential, and not DFT (36 atoms): 5 s on one shared H100.", "relaxations with the learned potential PET-MAD, and not DFT (36 atoms): 67 s on 16 vCPUs (AMD EPYC).", "r²SCAN+rVV10 single point in our DFT code, 3 runs (144 atoms): 79 to 119 s each on 16 vCPUs (AMD EPYC).", "r²SCAN+rVV10 relaxation in our DFT code, 9 runs (144 atoms): 133 to 699 s each on 16 vCPUs (AMD EPYC, Intel Xeon).", "HSE06 single point in our DFT code (144 atoms): 15 s on one H200.", "HSE06 relaxation in our DFT code (144 atoms): 16 s on one H200.", "HSE06 relaxation in our DFT code (144 atoms): 44 s on one H100.", "HSE06 search for a lower electronic state in our DFT code (144 atoms): 51 s on one H100.", "screened hybrid single point in our DFT code (144 atoms): 53 s on one H200.", "screened hybrid single point with a search for a lower electronic state in our DFT code (144 atoms): 190 s on one H100.", "rev-vdW-DF2 single point in our DFT code (144 atoms): 48 s on 16 vCPUs (AMD EPYC).", "rev-vdW-DF2 relaxation with a search for a lower electronic state in our DFT code, 2 runs (144 atoms): 140 to 650 s each on 16 vCPUs (AMD EPYC, Intel Xeon).", "HSE06 search for a lower electronic state in our DFT code (144 atoms): 72 s on one H200.", "r²SCAN+rVV10 search for a lower electronic state in our DFT code (144 atoms): 327 s on 16 vCPUs (AMD EPYC).", "screened hybrid single point with a search for a lower electronic state in our DFT code (144 atoms): 81 s on one H200.", "r²SCAN+rVV10 spin–orbit single point in our DFT code (144 atoms): 18 s on one H200.", "r²SCAN+rVV10 spin–orbit single point with a search for a lower electronic state in our DFT code (144 atoms): 16 s on one H200.", "r²SCAN+rVV10 single point in our DFT code (256 atoms): 119 s on 32 vCPUs (AMD EPYC).", "r²SCAN+rVV10 relaxation in our DFT code (256 atoms): 22 s on one H200."]}